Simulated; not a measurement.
{"formula": "KPt2S3", "space_group": "R-3m", "property": "electronic permittivity and Born charges", "method": {"name": "HSE06 perturbation theory, with the ions held, on the structure from r²SCAN", "program": "dft", "known_error": "In our tests of HSE06 on 19 crystals without moments, the electronic permittivity was typically 2% from the measured one, and at worst 35% too low."}, "notes": ["The indices and the reflectance, at normal incidence, hold well below the gap and above the vibrations, and the polarisability is by Clausius and Mossotti's relation. A single permittivity is a mean over directions, and the single index and the reflectance follow from the mean electronic permittivity. The principal indices are listed lowest first, and the birefringence is their spread.", "Tensors have x along a and y in the plane of a and b, and a Born tensor is that of the atom at its site's listed position, with a row for each direction of the field. An element's sites are numbered in the structure's order.", "The structure's stability wasn't tested in HSE06.", "The values leave out spin–orbit coupling.", "The remaining notes are on the crystal's structure and ground state.", "The gap in r²SCAN is typically 20 to 30% too narrow, by our tests."], "caution": "Some of these results are doubtful; see the notes after them.", "structure": {"cell": {"a": 7.087, "c": 19.208}, "sites": [["K", "6c", 0, 0, 0.194], ["Pt", "3a", 0, 0, 0], ["Pt", "9e", 0.5, 0, 0], ["S", "18h", 0.1704, 0.8296, 0.0613]], "relaxed_in": "r²SCAN", "starting_structure": "a measured one from the Crystallography Open Database"}, "values": {"electronic_permittivity": 6.79, "refractive_index": 2.61, "principal_refractive_indices": [1.874, 2.902, 2.902], "birefringence": 1.028, "reflectance_below_the_gap": 0.198, "electronic_polarisability_Å3_per_formula_unit": 21.9, "electronic_permittivity_tensor": [[8.42, 0, 0], [0, 8.42, 0], [0, 0, 3.51]], "born_charges_e": [{"site": "K", "mean": 1.33, "tensor": [[1.14, 0, 0], [0, 1.14, 0], [0, 0, 1.72]]}, {"site": "Pt1", "mean": 1.95, "tensor": [[3.02, 0, 0], [0, 3.02, 0], [0, 0, -0.18]]}, {"site": "Pt2", "mean": 0.37, "tensor": [[1.69, 0, 0], [0, -0.29, -0.87], [0, -0.57, -0.3]]}, {"site": "S", "mean": -0.95, "tensor": [[-1.37, 0.24, -0.02], [0.24, -1.09, 0.01], [0.1, -0.06, -0.4]]}]}, "ground_state": {"method": "r²SCAN", "program": "dft", "energy_above_hull_meV_per_atom": 0, "magnetic_order": "none"}, "notes_on_the_results": {"notes": ["Where the gap without exact exchange is narrow or closed, as it is here, HSE06's electronic permittivity can be far off."]}, "run_times": {"this_property": ["HSE06 single point (12 atoms, 3×3×3 k-mesh): 12 s on 16 vCPUs (AMD EPYC).", "HSE06 DFPT permittivity and Born charges with their ground state (12 atoms, 3×3×3 k-mesh, further k-points of its own for the field's response): 58 s on 32 vCPUs (AMD EPYC).", "Together these used 34 vCPU-minutes."]}}